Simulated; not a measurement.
{"formula": "NaBa2Ag2", "space_group": "P4/mbm", "property": "plasma frequency and Fermi velocity", "method": {"name": "r²SCAN", "program": "The DFT code and BoltzTraP2 26.3.1", "known_error": "In our tests on 28 metals, its plasma frequencies missed the measured ones by 13% in the median and were mostly too high, most of all in the magnets Fe and FeSn, at 1.7 and 2.6 times the measured."}, "notes": ["BoltzTraP2 interpolated the bands from 165 irreducible k-points. The sums over the Fermi surface are at 300 K, without spin–orbit coupling. The plasma frequency is Drude's, unscreened. All electrons are taken to have one mean free path λ, which isn't calculated. Correlations that make electrons heavier are left out."], "values": {"plasma_frequency_eV": 2.69, "rms_fermi_velocity_1e5_m_per_s": 3.91, "resistivity_times_mean_free_path_1e-16_ohm_m2": 29.3, "lowest_plasma_frequency_eV": 2.65, "highest_plasma_frequency_eV": 2.75, "resistivity_times_mean_free_path_along_best_axis_1e-16_ohm_m2": 29.3, "resistivity_times_mean_free_path_along_worst_axis_1e-16_ohm_m2": 29.4}, "structure": {"cell": {"a": 8.917, "c": 4.571}, "sites": [["Na", "2a", 0, 0, 0], ["Ba", "4h", 0.1739, 0.6739, 0.5], ["Ag", "4g", 0.3848, 0.8848, 0]], "relaxed_in": "r²SCAN", "starting_structure": "a calculated one from the Open Quantum Materials Database"}, "ground_state": {"method": "r²SCAN", "program": "dft", "energy_above_hull_meV_per_atom": 1, "magnetic_order": "none"}, "notes_on_the_results": {"notes": ["The plasma frequency is 2.65 eV in the ab plane and 2.75 along c, with a root mean square of 2.69. On their own k-mesh, these sums have 0.66 states per eV and atom at the Fermi level.", "The resistivity times λ is 29.3 × 10⁻¹⁶ Ω m² in the ab plane and 29.4 along c, with a harmonic mean of 29.3."]}, "run_times": {"this_property": ["r²SCAN single point with band energies (10 atoms, 160 k-points, bands at 36 k-points): 38 s on 4 vCPUs (Intel Xeon).", "r²SCAN single point with band energies, 4 runs (10 atoms, 160 k-points): from 17 s (bands at 165 k-points) to 34 s (bands at 320 k-points) on 16 vCPUs (Intel Xeon), summing to 1.7 min.", "BoltzTraP2, band interpolation and Boltzmann transport, 3 runs (10 atoms, 8 bands): from 3 s (165 irreducible k-points) to 4 s (74 irreducible k-points) on 4 vCPUs (AMD EPYC), summing to 11 s.", "Together these used 30 vCPU-minutes."]}}